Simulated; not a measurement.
{"step": "Ir(acac)(CO)2* → Ir(CO)2* + acac*", "abbreviations": {"acac": "acetylacetonate, C5H7O2"}, "face": "IrAl(110)", "about": "Part of a network of reactions for the thermal atomic layer deposition of IrAl on itself. The slab was cut from the crystal at rev-vdW-DF2's lattice (a = 3.006 Å), and is 6.5 Å thick, with its lowest 50% of atoms held and Al and Ir outermost. In rev-vdW-DF2 it had the lowest surface energy, by only 1 to 3%, of 8 endings of 5 low-index faces that aren't polar, each in its smallest cell, at chemical potentials midway between those of the film's equilibria with its two neighbouring solids. In rev-vdW-DF2's tests of this slab with Cl, CO and an adatom, a finer k-mesh than the energies' moved an energy of adsorption by up to 0.04 eV (2.2%), a wider cell (where the site was the same) by 0.02 eV (1.0%), and more held layers by 0.08 eV (4.1%), where the percentages are of those energies' mean size.", "method": "Plane-wave PAW DFT in our DFT code. rev-vdW-DF2 made the structures and vibrations, from starts that learned potentials proposed, and r²SCAN+rVV10, optB88-vdW and RPBE are single points on those structures. optB88-vdW is close kin to rev-vdW-DF2, so their agreement shows little, and RPBE has no dispersion, so it binds large fragments too weakly. A star marks what is adsorbed. Each fragment is alone in its cell on a clean face, where a film that grows is crowded and rough. Energies are electronic, with no zero-point energy unless they say so. The slab is Al56Ir56, with its lowest 56 atoms held, in a cell of 1.79 nm² by 25 Å, with a dipole correction. Its k-mesh is 2×2 shifted for structures and 2×2 shifted for energies, which are extrapolated from a Gaussian smearing of 0.2 eV. Each energy had a search for lower electronic states. rev-vdW-DF2's also tested for a magnet, and the other methods have spin only where it found one. Wavenumbers are with the slab held still, so by the reduced mass the stretch of a bond to one of its atoms is too low, by up to about half where that atom is much the lighter. Reactants and products are each at their lowest found, and apart, from runs that aren't among those timed here. For a metal complex that any cycle doses, a whole silane, H2, O2, O3 and N2O, that is only among the forms in which it lands from the gas. Free molecules and solids were relaxed in rev-vdW-DF2 too, in cells and meshes of their own, and each method has one cutoff for them and the slab. Atoms count as bonded within 1.22 times the sum of their covalent radii plus 0.1 Å, and hollows of different stacking aren't told apart.", "search": "The learned potential PET-MAD began 32 scans, and refined the lowest, which it also tried at 24 other places. Another learned potential climbed from 32 copies of the lowest tops. DFT tried 2 of the lowest paths, and a lower one may exist. Moves between sites and conformers are taken to be faster than the step. One calculator jumped between all these structures, which is the likely cause of any warning on its trajectory's energy.", "known_errors": ["Against 15 barriers of small molecules on Ru, Rh, Ir and NiAl, derived from measurements (three are those of functionals that match molecular beams, one of them RPBE), the mean absolute error was 0.41 eV (46% of the mean size) in rev-vdW-DF2, 0.50 (55%) in r²SCAN+rVV10, 0.35 (39%) in optB88-vdW and 0.16 (18%) in RPBE. On average rev-vdW-DF2 put the 7 from the gas 0.56 eV (77%) too low, the 5 splittings on the surface 0.29 eV (31%) too low and the 3 recombinations 0.28 eV (22%) too high. In rev-vdW-DF2, 29 differences between them of over 0.2 eV (0.87 on average) were 58% off, and 86% had the right sign. So rev-vdW-DF2 missed our pass mark (0.2 eV and 25%, with differences under 50% off and 85% right in sign). RPBE met it. Trends between faces are barely tested. No measured case had a halogen, a precursor or a large ligand, or was on Mo or a silicide.", "In all 26 whole reactions that were checked against tabulated enthalpies (of metal halides, carbonyls and RuO₄), all four methods put the way from the gaseous precursor to the film too far uphill, by a mean 1.6 to 1.9 eV a molecule (47% to 57% of the mean size). Their spread doesn't show this error, and how it's shared among the steps is unknown.", "A random 162 steps were searched again on PET-MAD alone, about three times as hard and from another seed. In rev-vdW-DF2 its top was over 0.1 eV lower (about 14% of a typical barrier) in 24, and that much higher in 11. Only 10 of the lower ones were converged saddles that lead to the products, and those were at most 0.5 eV lower.", "As a test of the program alone, VASP made r²SCAN+rVV10 single points on the same structures for 1099 steps of smaller fragments without spin. Its barriers differed from our DFT code's by a mean 0.004 eV (0.6% of their mean size), and by at most 0.03."], "outcome": "The top is a saddle that was converged on DFT's forces, with a negative curvature along its mode. DFT relaxations from its two sides gave the structures before and after it. Those could stop at 0.05 eV/Å, so either may be a shelf and no true minimum. It's the highest point of a path of several stages, not all of which DFT followed. The reactants are still whole on both sides of this saddle, so it only changes how they're bound. A further search went on from there towards the products, and its top lies 0.08 eV lower in rev-vdW-DF2.", "top_above_the_reactants_eV": {"rev-vdW-DF2": 0.95, "r²SCAN+rVV10": 1.06, "optB88-vdW": 0.9, "RPBE": 1.48, "range": "0.58 eV, 53% of their mean size (0.16 eV without RPBE)"}, "top_above_the_free_molecule_eV": {"rev-vdW-DF2": -1.77, "r²SCAN+rVV10": -2.09, "optB88-vdW": -1.78, "RPBE": 0.57, "range": "2.66 eV, 171% of their mean size (0.32 eV without RPBE)", "signs": "differ, but only by RPBE's"}, "reaction_energy_eV": {"rev-vdW-DF2": -0.51, "r²SCAN+rVV10": -0.5, "optB88-vdW": -0.51, "RPBE": -0.12, "range": "0.39 eV, 95% of their mean size (0.01 eV without RPBE)", "signs": "agree"}, "rates": {"about": "By transition-state theory, at kT/h over the highest in free energy of the top and the two sides, with no tunnelling, diffusion or count of equivalent paths. Where two fragments meet, a constant is per site, and is to be multiplied by both coverages. The adsorbate's atoms vibrate harmonically on a rigid slab, with imaginary modes and those under 50 cm⁻¹ raised to that, which understates the entropy of what is loosely bound.", "°C": [200, 300, 400], "forward": {"rev-vdW-DF2_zero_point_change_to_the_top_eV": -0.03, "rev-vdW-DF2_prefactor_over_the_top_at_300_°C_per_s": "3.1e+11", "log10_rate_constant_per_s": {"rev-vdW-DF2": [1.7, 3.4, 4.6], "r²SCAN+rVV10": [0.6, 2.5, 3.8], "optB88-vdW": [2.3, 3.9, 5.0], "RPBE": [-4.0, -1.3, 0.6], "range": [6.3, 5.2, 4.4], "range_without_RPBE": [1.7, 1.4, 1.2]}}, "backward": {"rev-vdW-DF2_zero_point_change_to_the_top_eV": 0.01, "rev-vdW-DF2_prefactor_over_the_top_at_300_°C_per_s": "5.4e+11", "log10_rate_constant_per_s": {"rev-vdW-DF2": [-3.9, -1.2, 0.7], "r²SCAN+rVV10": [-4.9, -2.1, 0.0], "optB88-vdW": [-3.3, -0.7, 1.1], "RPBE": [-5.4, -2.5, -0.4], "range": [2.1, 1.8, 1.5], "range_without_RPBE": [1.6, 1.4, 1.1]}}, "from_the_gas": {"about": "Of an ideal gas that is trapped at every collision, and then either leaves or takes this step, on 15 sites a nm².", "collisions_per_site_and_s_at_10_Pa": [4300.0, 3900.0, 3600.0], "log10_chance_per_collision": {"rev-vdW-DF2": [0.0, 0.0, 0.0], "r²SCAN+rVV10": [0.0, 0.0, 0.0], "optB88-vdW": [0.0, 0.0, 0.0], "RPBE": [-13.6, -12.5, -11.7], "range": [13.6, 12.5, 11.7], "range_without_RPBE": [0.0, 0.0, 0.0]}}}, "in_rev-vdW-DF2": {"apart": {"Ir(acac)(CO)2*": "Ir to 1 Al and 2 Ir; C to 1 Ir (×2)", "Ir(CO)2*": "Ir to 2 Al and 2 Ir", "acac*": "C to 1 Ir (×2); O to 1 Al and 1 Ir; O to 1 Al"}, "along_the_path": {"before": {"eV_against_the_top_on_the_structures_mesh": -0.53, "parting_Ir1–O7_Å": 2.09, "bonded": "Ir to 1 Al and 1 Ir; C to 1 Ir (×3); O to 1 Al (×2)"}, "top": {"eV_against_the_top_on_the_structures_mesh": 0.0, "parting_Ir1–O7_Å": 2.1, "bonded": "Ir to 1 Al and 1 Ir; C to 1 Ir (×3); O to 1 Al (×2)"}, "after": {"eV_against_the_top_on_the_structures_mesh": -0.19, "parting_Ir1–O7_Å": 2.08, "bonded": "Ir to 1 Al and 2 Ir; C to 1 Ir (×3); O to 1 Al (×2)"}}, "at_the_top": {"bonds_to_the_slab_Å": {"Ir1–Ir(s)": [2.85], "Ir1–Al(s)": [2.99], "C6–Ir(s)": [2.19], "O7–Al(s)": [1.83], "C8–Ir(s)": [2.24], "C10–Ir(s)": [2.27], "O15–Al(s)": [1.87]}, "own_bonds_Å": {"C2–C6": 1.52, "Ir1–O7": 2.1, "C6–O7": 1.44, "C6–C8": 1.49, "C8–C10": 1.44, "C10–C11": 1.51, "C10–O15": 1.39, "Ir1–C16": 1.84, "C16–O17": 1.16, "Ir1–C18": 1.85, "C18–O19": 1.16}, "bader_charge_e": -1.31, "bader_charges_e": {"Ir1": 0.65, "C2": 0.04, "C6": 0.34, "O7": -1.26, "C8": -0.09, "C10": 0.45, "C11": 0.04, "O15": -1.26, "C16": 0.95, "O17": -1.12, "C18": 0.94, "O19": -1.1}, "work_function_eV": {"clean": 5.18, "with_it": 5.01}, "d_band_centre_of_the_bonded_atoms_when_clean_eV": -1.7, "largest_move_of_a_slab_atom_Å": 0.27, "wavenumbers_cm-1": "102i 34 50 66 75 77 108 123 141 176 183 220 239 256 271 310 325 366 381 429 439 467 493 507 514 541 552 573 592 666 783 801 913 935 995 1006 1008 1040 1122 1154 1252 1347 1348 1387 1410 1420 1421 1422 1960 2011 2902 2906 2963 2997 3010 3022 3031", "structure_Å": "Ir1 0.00 0.00 2.38; C2 3.67 -1.22 3.01; H3 3.03 -1.12 3.91; H4 4.19 -0.28 2.83; H5 4.42 -2.00 3.20; C6 2.81 -1.59 1.82; O7 1.85 -0.55 1.55; C8 2.11 -2.91 1.97; H9 2.74 -3.66 2.46; C10 0.71 -3.22 2.03; C11 0.29 -4.41 2.88; H12 1.08 -5.17 2.94; H13 -0.62 -4.87 2.48; H14 0.07 -4.03 3.89; O15 -0.33 -2.31 1.91; C16 -1.70 0.39 2.95; O17 -2.76 0.62 3.36; C18 0.73 1.12 3.65; O19 1.15 1.91 4.39; Al(s) 1.33 -0.78 -0.18; Ir(s) -1.10 0.06 -0.25; Ir(s) 3.85 -1.83 -0.10; Ir(s) 1.50 -3.63 -0.06; Al(s) -1.09 -2.54 0.22"}}, "notes": ["Whatever has over nine atoms other than H is in a wider cell than the rest. Each energy is taken against its own cell's clean slab."], "run_times": ["a search for a fragment's poses with the learned potential PET-MAD (131 atoms): 1,719 s on 16 vCPUs (Intel Xeon).", "a search for a step's saddles with the learned potential PET-MAD, 2 runs (131 atoms): 1,576 to 2,375 s each on 16 vCPUs (AMD EPYC).", "rev-vdW-DF2 search for a saddle and its ends in our DFT code, with the learned potential PET-MAD choosing the steps, 2 runs (131 atoms): 1,069 to 2,408 s each on 16 vCPUs (AMD EPYC).", "rev-vdW-DF2 relaxation of a slab in our DFT code (112 atoms): 81 s on 16 vCPUs (AMD EPYC).", "rev-vdW-DF2 single point on a slab in our DFT code, with a search for lower electronic states, 3 runs (112 to 131 atoms): 57 to 543 s each on 16 vCPUs (AMD EPYC, Intel Xeon).", "r²SCAN+rVV10 single point on a slab in our DFT code, with a search for lower electronic states, 2 runs (112 to 131 atoms): 171 to 245 s each on 16 vCPUs (AMD EPYC).", "optB88-vdW single point on a slab in our DFT code, with a search for lower electronic states, 2 runs (112 to 131 atoms): 53 to 75 s each on 16 vCPUs (AMD EPYC).", "RPBE single point on a slab in our DFT code, with a search for lower electronic states, 2 runs (112 to 131 atoms): 50 to 53 s each on 16 vCPUs (AMD EPYC).", "searches for saddles and their ends with a learned potential, and not DFT (131 atoms): 27 s on one shared H100.", "rev-vdW-DF2 force constants of an adsorbate by finite differences in our DFT code, 4 runs (131 atoms): 650 to 1,409 s each on 16 vCPUs (AMD EPYC, Intel Xeon)."]}